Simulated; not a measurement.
{"formula": "YPO4·2H2O", "space_group": "C2/c", "property": "effective masses", "method": {"name": "r²SCAN+rVV10 without spin–orbit coupling or phonons, as the bare bands' conductivity masses, averaged over each edge's carriers at 300 K", "program": "The DFT code and BoltzTraP2 26.3.1", "known_error": "We have no test on bands as narrow as its holes', whose masses depend strongly on the functional, and whose real carriers often hop as small polarons, while in our tests the electrons' masses of 12 semiconductors were 8% off HSE06's."}, "notes": ["A carrier's mass is the harmonic mean over directions.", "The distance to the next band is the least at one k-point, among the states within 0.1 eV of the edge.", "Coordinates of k are in the reciprocal axes of the conventional cell.", "The remaining notes are on the crystal's structure and ground state.", "The gap in r²SCAN+rVV10 is typically 20 to 30% too narrow, by our tests."], "structure": {"cell": {"a": 6.136, "b": 14.89, "c": 5.551, "beta": 116.04}, "sites": [["Y", "4e", 0, 0.1697, 0.25], ["H", "8f", 0.2478, 0.0847, 0.7638], ["H", "8f", 0.2484, 0.0013, 0.5868], ["P", "4e", 0, 0.6696, 0.25], ["O", "8f", 0.0871, 0.2719, 0.5806], ["O", "8f", 0.2213, 0.0666, 0.5821], ["O", "8f", 0.2243, 0.3873, 0.922]], "relaxed_in": "r²SCAN+rVV10", "starting_structure": "a calculated one from the Materials Project"}, "values": {"electron_mass_mₑ": 0.57, "electron_masses_by_direction_mₑ": {"at 5° from the normal to the ab plane": 0.53, "at 5° from a": 0.57, "along b": 0.61}, "electron_mass_within_layers_mₑ": 0.55, "electron_density_of_states_mass_mₑ": 0.55, "effective_density_of_conduction_states_at_300_K_per_cm3": 1e+19, "conduction_bottom_at": "Γ", "distance_to_the_next_conduction_band_eV": 0.33, "hole_mass_mₑ": 7.9, "hole_masses_by_direction_mₑ": {"at 15° from c": 4.7, "along b": 9.1, "at 15° from the normal to the bc plane": 17}, "hole_mass_within_layers_mₑ": 7.3, "hole_density_of_states_mass_mₑ": 12, "effective_density_of_valence_states_at_300_K_per_cm3": 9.9e+20, "valence_top_at": "near k = (0.45, 0, −0.16)", "distance_to_the_next_valence_band_eV": 0.0}, "ground_state": {"method": "r²SCAN+rVV10", "program": "dft", "energy_above_hull_meV_per_atom": 10, "magnetic_order": "none"}, "run_times": {"this_property": ["r²SCAN+rVV10 single point with band energies, 5 runs (24 atoms, 48 k-points): from 9 s (bands at 78 k-points) to 21 s (bands at 320 k-points) on 16 vCPUs (AMD EPYC), summing to 76 s.", "r²SCAN+rVV10 single point with band energies (24 atoms, 48 k-points, bands at 1 k-point): 11 s on 4 vCPUs (AMD EPYC).", "BoltzTraP2, band interpolation and Boltzmann transport (24 atoms, 9 bands, 597 irreducible k-points): 15 s on 4 vCPUs (AMD EPYC).", "Together these used 22 vCPU-minutes."]}}